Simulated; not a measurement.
{"formula": "Cd2PaNpO8", "space_group": "Cmmm", "property": "spin–orbit splittings at the band edges", "method": {"name": "r²SCAN with spin–orbit coupling", "program": "dft", "known_error": "In our tests on 11 semiconductors with no atom heavier than tellurium, r²SCAN's split-off energies were typically 5% under the measured ones (in Carrier and Wei, arXiv:cond-mat/0403409), while its gaps are usually too narrow, and its spin splittings have had only one test against measurement (Sakano et al., arXiv:1205.3005)."}, "notes": ["The bands, and so the gap, were made self-consistent with spin–orbit coupling, with no atom moved.", "The crystal has an inversion, which with time reversal keeps every level twofold, so no band's spins are split.", "Coordinates of k are in the reciprocal axes of the conventional cell.", "The remaining notes are on the crystal's structure and ground state.", "Few compounds of Pa have been made, so a missing competing phase is likelier than usual.", "Where empty 5f levels set the gap, that in r²SCAN can be far narrower than a hybrid functional's, and we haven't tested it against measurement.", "With spin–orbit coupling a gap in r²SCAN is usually too narrow, so it needn't be nearer the real one than the gap without."], "structure": {"cell": {"a": 6.897, "b": 7.076, "c": 7.082}, "sites": [["Cd", "4k", 0, 0, 0.2485], ["Pa", "2b", 0.5, 0, 0], ["Np", "2c", 0.5, 0, 0.5], ["O", "4g", 0.2083, 0, 0], ["O", "4h", 0.2219, 0, 0.5], ["O", "8n", 0, 0.3199, 0.2693]], "relaxed_in": "r²SCAN", "starting_structure": "a calculated one from the Alexandria database"}, "values": {"r²SCAN_gap_without_the_coupling_eV": 0.97, "r²SCAN_gap_with_the_coupling_eV": 0.82, "valence_top_at": "near k = (0, 0.71, 0)", "conduction_bottom_at": "zone-boundary point k = (0, 1, 0.5)", "valence_spin_splitting_meV": 0, "valence_spin_splitting_coefficient_α_eV_Å": 0, "conduction_spin_splitting_meV": 0, "conduction_spin_splitting_coefficient_α_eV_Å": 0}, "ground_state": {"method": "r²SCAN", "program": "dft", "energy_above_hull_meV_per_atom": 56, "magnetic_order": "none"}, "notes_on_the_results": {"notes": ["Without the coupling, the conduction edge at the zone-boundary point k = (0, 1, 0) has three levels within 945 meV. With it, the second pair of levels there lies 887 meV higher than the first, and the third 1.17 eV higher. The closest fit to one threefold level has a split-off energy of 611 meV. That doesn't count as a value, since they may be unrelated f levels of Np or Pa.", "Without the coupling, the valence edge isn't a threefold level that lies clear of the other bands, so it gets no split-off energy."]}, "run_times": {"this_property": ["r²SCAN+SOC single point with band energies (12 atoms, 96 k-points, with a search for the band edges over many further k-points): 85 s on 16 vCPUs (AMD EPYC)."]}}